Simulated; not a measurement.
{"formula": "TaSi2", "space_group": "P6_422", "property": "relaxed structure and ground state", "method": {"name": "r²SCAN", "program": "dft", "spin_orbit_shift_from": {"band gap": "r²SCAN+SOC", "formation energy": "r²SCAN+SOC"}, "in_general": "The crystal is relaxed with density functional theory in a plane-wave PAW code, using r²SCAN, a meta-GGA functional, with spin. DFT starts from a learned potential's guess (PET-MAD or PET-OMat) where that lies near the starting structure, and from the starting structure too where the guess goes far. A few collinear magnetic orders are tried wherever a moment survives, and the relaxation keeps the starting symmetry unless such an order lowers it. All this is at 0 K, for perfectly ordered crystals, without zero-point energy, spin–orbit coupling, a Hubbard U or long-range dispersion forces."}, "structure": {"cell": {"a": 4.779, "c": 6.555}, "sites": [["Ta", "3c", 0.5, 0, 0], ["Si", "6i", 0.1583, 0.3166, 0]], "relaxed_in": "r²SCAN", "starting_structure": "a measured one from the Crystallography Open Database", "before_relaxation": {"space_group": "P6_422", "cell": {"a": 4.784, "c": 6.57}, "sites": [["Ta", "3c", 0.5, 0, 0], ["Si", "6i", 0.159, 0.318, 0]]}}, "values": {"volume_Å3_per_atom": 14.41, "density_g_per_cm3": 9.11, "formation_energy_eV_per_atom": -0.46, "cohesive_energy_eV_per_atom": 6.22, "band_gap_eV": 0.0, "formation_energy_with_spin_orbit_eV_per_atom": -0.457, "band_gap_with_spin_orbit_eV": 0.0, "magnetic_order": "none"}, "measured": ["Measured at an unlisted temperature: a = 4.784 Å and c = 6.570 Å (Materials Research Society Symposia Proceedings 646 N4.3.1, 2001; COD 1532207). The relaxed volume is 0.4% smaller. In the measured cell, the relaxed fractional coordinates put every atom within 0.01 Å of its measured place."], "notes_on_the_results": {"notes": ["Relaxed TaSi₂: space group P6_422, 9 atoms in the primitive cell, 14.41 Å³ per atom, 9.11 g/cm³", "Neighbours: Ta has 10 Si (4 at 2.60, 4 at 2.73 and 2 at 2.83 Å) and 4 Ta at 3.24 Å. Si has 5 Si (2 at 2.55, 1 at 2.62 and 2 at 2.83 Å) and 5 Ta (2 at 2.60, 2 at 2.73 and 1 at 2.83 Å).", "Formation energy: −0.460 eV per atom, from bcc Ta (space group Im-3m) and Si (space group Fd-3m).", "Cohesive energy: 6.22 eV per atom, from free atoms. The elements' own are Ta 7.96, Si 4.67. The calculated values leave out spin–orbit coupling.", "Magnetism: no moments. No lower state came from starting with parallel spins.", "Band gap (r²SCAN): none, so it is a metal. The density of states at the Fermi level, averaged over about 0.1 eV, is 0.31 per eV per atom.", "In r²SCAN it is a metal with spin–orbit coupling and without it. The coupling hardly changes the density of states at the Fermi level.", "In r²SCAN the coupling raises the formation energy by 0.003 eV per atom, to −0.457."]}, "run_times": {"this_calculation": ["r²SCAN single point, 5 runs (9 atoms): from 9 s (100 k-points, spin-polarised) to 29 s (384 k-points, spin-polarised, light settings) on 4 vCPUs, summing to 76 s.", "r²SCAN relaxation (9 atoms, 384 k-points, 5 steps): 16 s on 4 vCPUs (Intel Xeon Platinum 8488C).", "r²SCAN single point with band energies (9 atoms, 384 k-points, bands at 152 k-points): 15 s on 16 vCPUs (Intel Xeon).", "r²SCAN single point with density of states (9 atoms, 180 k-points, 1,440-point k-mesh for the density of states): 3 s on one H100 GPU.", "r²SCAN+SOC single point with density of states (9 atoms, 180 k-points, 1,440-point k-mesh for the density of states): 37 s on 16 vCPUs (Intel Xeon).", "Together these used 20 vCPU-minutes and 3 s of an H100."]}}